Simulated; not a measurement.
{"formula": "Zr4MnNiAs2", "space_group": "Pm", "property": "orbital make-up of the electronic states", "method": {"name": "r²SCAN, with Löwdin's projections of the states", "program": "our DFT code", "known_error": "In our tests on 61 crystals, our DFT code and VASP agreed within 0.05 eV on a centre and 1 point on a share nine times in ten, but another choice of orbitals often changes a share by 10 to 60% of itself, and typically moves a centre by 0.1 eV, or by 0.3 for an early metal's d and 0.7 for a metal's p."}, "notes": ["Our DFT code projects the states on free atoms' orbitals, made orthogonal by Löwdin's method, and our own script averages over energy, so counts and shares are approximate.", "A shell's centre is the mean energy of the middle 80% of its filled states, over all its element's atoms, and its marks are the means around their 10% and 90% points. Its count includes its share of the bonds, so a formally empty shell has one too.", "Energies are from the Fermi level, and states are counted down to −12 eV, or −17 for Zr 4d, As 4s and As 4p. A shell may have gaps between its marks, so its centre is a mean and needn't be a level. Weight in a distant band can pull a mark far out, and the centre too.", "Densities of states are of both spins, and are converged to about 5%, except beside narrow peaks and in dips. Those at the Fermi level are averaged over about 0.1 eV, so beside a steep edge they take in its tail.", "The rest of the states lies in shells that aren't named, such as most elements' outer s, or in no orbital, as between the atoms. Most metals' empty p shells aren't projected on, so their neighbours' counts and shares take in part of that weight.", "The remaining notes are on the crystal's structure and ground state.", "r²SCAN can give a metal moments that are too large, or that the real one lacks, and can choose the wrong order."], "structure": {"cell": {"a": 5.4, "b": 3.739, "c": 7.675, "beta": 110.25}, "sites": [["Zr", "1a", 0, 0, 0], ["Zr", "1a", 0.4798, 0, 0.477], ["Zr", "1b", 0.0667, 0.5, 0.6345], ["Zr", "1b", 0.5529, 0.5, 0.1341], ["Mn", "1a", 0.409, 0, 0.8539], ["Ni", "1b", 0.1372, 0.5, 0.2703], ["As", "1a", 0.914, 0, 0.3503], ["As", "1b", 0.6443, 0.5, 0.7677]], "relaxed_in": "r²SCAN", "starting_structure": "a calculated one from the Open Quantum Materials Database"}, "values": {"filled_shells": {"Zr 4d": {"electrons_per_atom": 3.2, "centre_eV": -1.94, "lower_mark_eV": -5.4, "upper_mark_eV": -0.3}, "Mn 3d": {"electrons_per_atom": 5.7, "centre_eV": -2.53, "lower_mark_eV": -4.1, "upper_mark_eV": -0.7}, "Ni 3d": {"electrons_per_atom": 8.8, "centre_eV": -2.2, "lower_mark_eV": -3.4, "upper_mark_eV": -1.2}, "As 4s": {"electrons_per_atom": 1.5, "centre_eV": -12.0, "lower_mark_eV": -12.4, "upper_mark_eV": -8.8}, "As 4p": {"electrons_per_atom": 3.8, "centre_eV": -4.14, "lower_mark_eV": -5.7, "upper_mark_eV": -1.5}}, "states_at_the_fermi_level_per_eV_per_atom": 0.5, "mean_states_per_eV_per_atom_in_ranges_from_the_fermi_level": {"−1.5 to 0 eV": 0.85, "−0.3 to 0 eV": 0.74, "0 to 0.3 eV": 0.47, "0 to 1.5 eV": 0.62}, "shares_at_the_fermi_level_percent": {"Zr 4d": 65, "Mn 3d": 13, "Ni 3d": 8, "As 4p": 4, "As 4s": 1, "the rest": 10}, "states_at_the_fermi_level_per_eV_per_atom_of_its_element": {"Zr 4d": 0.65, "Mn 3d": 0.51, "Ni 3d": 0.31, "As 4s": 0.01, "As 4p": 0.084}}, "ground_state": {"method": "r²SCAN", "program": "our DFT code", "energy_above_hull_meV_per_atom": 66, "magnetic_order": "antiferromagnetic"}, "notes_on_the_results": {"notes": ["Within 1.5 eV of the Fermi level the density of states, per eV and atom and averaged over about 0.1 eV, is highest (1.06) at −0.45 eV. Within 1.5 eV of the Fermi level it is lowest (0.47) at +0.10 eV."]}, "run_times": {"this_property": ["Our DFT code, r²SCAN single point with density of states (16 atoms, 210 k-points, 1,080-point k-mesh for the density of states, spin-polarised): 3.5 min on 16 vCPUs (AMD EPYC)."]}}